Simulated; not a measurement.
{"formula": "Cs2PtC2", "space_group": "P-3m1", "property": "point defect", "of": {"defect": "B on C's site"}, "method": {"name": "r²SCAN supercell at one k-point, searched from several starting structures in PBEsol, corrected for its size, and set against HSE06's band edges", "program": "VASP 6.6.1, with our DFT code for the band edges and the permittivity, and pydefect 0.10.1 for the correction", "known_error": "Twenty-four acceptors' levels were 0.26 eV from measured ones on average, and mostly too deep; formation energies were 0.5 eV off for Schottky and Frenkel pairs, nearly all in halides, and a like calculation of neutral oxygen vacancies was 0.8 eV off."}, "notes": ["Charges from +1 to −1 were calculated, in a supercell of 50 atoms whose images lie 11.4 Å apart. There, at one mean-value k-point, away from Γ, VASP relaxed seven defect structures with PBEsol, and then, with r²SCAN, the best at each charge that the defect held. A relaxation stops, often at its first step in the second functional, once it is predicted to gain under 4 meV more in the first or 8 meV in the second, and that gain is counted. One that runs out of steps may have up to 50 meV left. The size correction (after Kumagai and Oba) uses a static permittivity of 7 to 27 by axis.", "This method has missed carriers that trap themselves on low-spin Co in its oxides, so it may miss one on Pt here, and a level near a band edge may in truth be deeper.", "Only the nearest neighbours are listed, so longer bonds may be left out.", "The remaining notes are on the crystal's structure and ground state.", "In an intermetallic compound, boride, carbide or silicide of a transition metal, the gap in r²SCAN can be too wide as well as too narrow.", "With spin–orbit coupling a gap in r²SCAN is usually too narrow, so it needn't be nearer the real one than the gap without."], "caution": "Some of these results are doubtful; see the notes after them.", "values": {"host_band_gap_eV": 1.93, "stable_charges": [0, -1], "further_charges_may_be_stable": true, "transition_levels": [{"charges": "0/-1", "above_valence_band_eV": 1.01, "below_conduction_band_eV": 0.92}], "formation_energy_with_fermi_level_at_valence_band_top_eV": {"0": 1.5, "-1": 2.52}, "formation_energy_with_fermi_level_in_mid_gap_eV": 1.5, "growth_for_these_energies": {"favours_the_defect": "most", "chemical_potentials_from_elements_at_0_K_eV": {"B": -0.5, "C": -0.16}, "in_equilibrium_with": ["elemental Cs", "solid CsBC₅ from our own calculations", "solid CsPt₂B₂ (structure by analogy)"]}, "unpaired_electrons": {"0": 1, "-1": 0}, "capture_of_a_carrier": {"charge_before": -1, "captures": "hole", "zero_phonon_line_eV": 1.01, "relaxation_energy_eV": 0.2, "mean_phonon_energy_meV": null, "huang_rhys_factor": null, "classical_barrier_to_nonradiative_capture_eV": null, "emission_peak_if_radiative_eV": 0.82, "emission_width_at_300_K_eV": 0.24}}, "structure": {"cell": {"a": 5.69, "c": 5.216}, "sites": [["Cs", "2d", "1/3", "2/3", 0.2757], ["Pt", "1a", 0, 0, 0], ["C", "2c", 0, 0, 0.3786]], "relaxed_in": "r²SCAN", "starting_structure": "a measured one from the Crystallography Open Database"}, "ground_state": {"method": "r²SCAN", "program": "our DFT code", "energy_above_hull_meV_per_atom": 0, "magnetic_order": "none"}, "notes_on_the_results": {"notes": ["Aligned by the mean electrostatic potential, HSE06's valence-band top lies 0.42 eV below r²SCAN's, and its conduction-band bottom 0.17 eV above r²SCAN's, whose gap is 1.34 eV with the supercell's settings. These values leave out spin–orbit coupling, which narrows the ground state's gap by 0.41 eV. Unless it is said below, a deep level stays put while those edges move, so its depth changes by that edge's shift.", "It isn't clear whether one of its orbitals shifts with a band edge from r²SCAN to HSE06, which leaves its donor level (between 1.42 and 1.93 eV below the conduction-band bottom) unsettled.", "At a charge of −1, it has 1 C at 1.39 Å, where C had 1 C at 1.27 Å. At a charge of 0, with one unpaired electron and 57% of the atoms' spin on two Pt and one C, it has 1 C at 1.41 Å, where C had 1 C at 1.27 Å.", "At a charge of −1 the defect can capture a hole from the valence-band top, which frees 1.01 eV. The atoms then move, by 2.3 amu^½ Å in mass-weighted distance, and give 0.20 eV to phonons, so the emission peaks at 0.82 eV. Of that relaxation, 0.13 eV is the correction for the cell's size, mostly for the ions' polarisation beyond it. The motion and its forces are only those within the cell. They relax too little within the cell for the phonons' energy to be told from noise, but by a classical estimate the band is 0.24 eV wide at half its height at 300 K. As it came, that energy is 70 meV, for a Huang–Rhys factor of 2.8, which is only for information. The two states' parabolas cross 0.86 eV up, which is the classical barrier to capture without light. Any error in HSE06's gap passes into these energies. With so little relaxation the barrier can't be told from noise either. In our tests in GaN, this method's emission peaks were 0.15 to 0.9 eV too low.", "These numbers aren't settled, and are only for information. With the Fermi level at the valence-band top, the formation energy came out at 1.83 eV at a charge of +1."]}, "run_times": {"this_property": ["Our DFT code, r²SCAN single point, 2 runs (5 atoms): 7 s (80 k-points) and 7 s (336 k-points) on 4 vCPUs (AMD EPYC).", "Our DFT code, HSE06 single point with band energies (5 atoms, 5×5×5 k-mesh, bands at 8 k-points): 74 s on 16 vCPUs (Intel Xeon).", "Our DFT code, r²SCAN single point with band energies (5 atoms, 150 k-points, bands at 4 k-points): 7 s on 4 vCPUs (Intel Xeon).", "Our DFT code, r²SCAN DFPT Γ-point phonons, permittivity and Born charges with their ground state (5 atoms, 180 k-points, 9×9×9 k-mesh for the density and further k-points of its own for the field's response): 30 s on 16 vCPUs (AMD EPYC).", "Our DFT code, r²SCAN DFPT Γ-point phonons with their ground state (5 atoms, 750 k-points): 24 s on 16 vCPUs (AMD EPYC).", "pydefect, finite-size charge corrections, 23 runs: 2 to 8 s each on 4 vCPUs, summing to 64 s.", "Its runs, timed or not, include those on the perfect crystal, and any on an element, but not those behind its hull of competing phases."]}}